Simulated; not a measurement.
{"formula": "Lu2Ni2In", "space_group": "Cmmm", "property": "orbital make-up of the electronic states", "method": {"name": "r²SCAN, with Löwdin's projections of the states", "program": "our DFT code", "known_error": "In our tests on 61 crystals, our DFT code and VASP agreed within 0.05 eV on a centre and 1 point on a share nine times in ten, but another choice of orbitals often changes a share by 10 to 60% of itself, and typically moves a centre by 0.1 eV, or by 0.3 for an early metal's d and 0.7 for a metal's p."}, "notes": ["Our DFT code projects the states on free atoms' orbitals, made orthogonal by Löwdin's method, and our own script averages over energy, so counts and shares are approximate.", "A shell's centre is the mean energy of the middle 80% of its filled states, over all its element's atoms, and its marks are the means around their 10% and 90% points. Its count includes its share of the bonds, so a formally empty shell has one too.", "Energies are from the Fermi level, and states are counted down to −12 eV, or −17 for Lu 5d, In 5s and In 5p. A shell may have gaps between its marks, so its centre is a mean and needn't be a level. Weight in a distant band can pull a mark far out, and the centre too.", "Densities of states are of both spins, and are converged to about 5%, except beside narrow peaks and in dips. Those at the Fermi level are averaged over about 0.1 eV, so beside a steep edge they take in its tail.", "The rest of the states lies in shells that aren't named, such as most elements' outer s, or in no orbital, as between the atoms. Most metals' empty p shells aren't projected on, so their neighbours' counts and shares take in part of that weight.", "The d shell of Lu is wide enough to take in part of the neighbours' states, so its weight in the filled states and at the Fermi level can be too high.", "r²SCAN puts Lu's filled 4f levels too high, so their centre is too shallow.", "These states are calculated without spin–orbit coupling, which would split In 5p and Lu 4f."], "structure": {"cell": {"a": 3.842, "b": 13.957, "c": 3.55}, "sites": [["Lu", "4i", 0, 0.1394, 0], ["Ni", "4j", 0, 0.3012, 0.5], ["In", "2c", 0.5, 0, 0.5]], "relaxed_in": "r²SCAN", "starting_structure": "a calculated one from the Materials Project"}, "values": {"filled_shells": {"Lu 5d": {"electrons_per_atom": 2.2, "centre_eV": -2.5, "lower_mark_eV": -5.2, "upper_mark_eV": -0.5}, "Lu 4f": {"electrons_per_atom": 14.0, "centre_eV": -4.78, "lower_mark_eV": -4.8, "upper_mark_eV": -4.7}, "Ni 3d": {"electrons_per_atom": 8.9, "centre_eV": -1.97, "lower_mark_eV": -3.0, "upper_mark_eV": -0.9}, "In 5s": {"electrons_per_atom": 1.1, "centre_eV": -5.85, "lower_mark_eV": -7.7, "upper_mark_eV": -2.6}, "In 5p": {"electrons_per_atom": 2.3, "centre_eV": -2.36, "lower_mark_eV": -5.6, "upper_mark_eV": -0.5}}, "states_at_the_fermi_level_per_eV_per_atom": 0.49, "mean_states_per_eV_per_atom_in_ranges_from_the_fermi_level": {"−1.5 to 0 eV": 1.1, "−0.3 to 0 eV": 0.5, "0 to 0.3 eV": 0.53, "0 to 1.5 eV": 0.57}, "shares_at_the_fermi_level_percent": {"Lu 5d": 35, "Ni 3d": 32, "In 5p": 17, "In 5s": 1, "the rest": 14}, "states_at_the_fermi_level_per_eV_per_atom_of_its_element": {"Lu 5d": 0.43, "Lu 4f": 0.003, "Ni 3d": 0.39, "In 5s": 0.036, "In 5p": 0.41}}, "ground_state": {"method": "r²SCAN", "program": "our DFT code", "energy_above_hull_meV_per_atom": 0, "magnetic_order": "none"}, "notes_on_the_results": {"notes": ["Within 1.5 eV of the Fermi level the density of states, per eV and atom and averaged over about 0.1 eV, is highest (2.37) at the lower end of that range. Within 1.5 eV of the Fermi level it is lowest (0.49) at the Fermi level."]}, "run_times": {"this_property": ["Our DFT code, r²SCAN single point with density of states (5 atoms, 10×10×10 k-mesh, 6,156-point k-mesh for the density of states): 36 s on 16 vCPUs (AMD EPYC)."]}}